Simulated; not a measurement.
{"formula": "K2Zn6O7", "space_group": "P4_2/mnm", "property": "effective masses", "method": {"name": "r²SCAN without spin–orbit coupling or phonons, as the bare bands' conductivity masses, averaged over each edge's carriers at 300 K", "program": "The DFT code and BoltzTraP2 26.3.1"}, "notes": ["A carrier's mass is the harmonic mean over directions.", "The distance to the next band is the least at one k-point, among the states within 0.1 eV of the edge.", "Values are capped at 50 mₑ. A heavier mass is only rough, and the interpolation's noise can make it far too light.", "The remaining notes are on the crystal's structure and ground state.", "The gap of an oxide of Zn, Cd, In or tetravalent Sn in r²SCAN is often half the real one."], "caution": "Some of these results are doubtful; see the notes after them.", "structure": {"cell": {"a": 10.823, "c": 3.318}, "sites": [["K", "4f", 0.3579, 0.3579, 0], ["Zn", "4f", 0.1214, 0.1214, 0], ["Zn", "8i", 0.1521, 0.5869, 0], ["O", "2a", 0, 0, 0], ["O", "4g", 0.3075, 0.6925, 0], ["O", "8i", 0.0042, 0.6878, 0]], "relaxed_in": "r²SCAN", "starting_structure": "a measured one from the Crystallography Open Database"}, "values": {"electron_mass_mₑ": 0.29, "electron_masses_by_direction_mₑ": {"in the ab plane": 0.3, "along c": 0.26}, "electron_density_of_states_mass_mₑ": 0.28, "effective_density_of_conduction_states_at_300_K_per_cm3": 3.7e+18, "conduction_bottom_at": "Γ", "distance_to_the_next_conduction_band_eV": 1.5, "hole_mass_mₑ": 2.6, "hole_masses_by_direction_mₑ": {"in the ab plane": "over 50", "along c": 0.88}, "hole_density_of_states_mass_mₑ": 5.7, "effective_density_of_valence_states_at_300_K_per_cm3": 3.5e+20, "valence_top_at": "Γ", "distance_to_the_next_valence_band_eV": 0.0}, "ground_state": {"method": "r²SCAN", "program": "dft", "energy_above_hull_meV_per_atom": 6, "magnetic_order": "none"}, "notes_on_the_results": {"notes": ["Holes, whose edge lies at Γ: 82 mₑ in the ab plane and 0.88 along c, with a harmonic mean of 2.59. Their density-of-states mass, with all bands and valleys, is 5.75 mₑ. At the edge's own wavevector, the next band lies 0.04 eV lower. Among the states within 0.1 eV of the edge, that vertical distance falls to zero.", "The gap of these bands, 1.40 eV, is well under HSE06's with spin–orbit coupling, 2.56, so a light band's mass is probably too light.", "The remaining notes are on the crystal's structure and ground state.", "The crystal's relaxation began in space group P4_2nm with 30 atoms in the primitive cell, and ended within 0.03 Å of the higher symmetry of space group P4_2/mnm."], "on_the_method": {"known_error": "These bands' gap is far from HSE06's, which our tests don't cover, and a light band's mass can then be off by a factor of two or more."}}, "run_times": {"this_property": ["r²SCAN single point with band energies, 6 runs (30 atoms, 32 k-points): from 19 s (bands at 27 k-points) to 92 s (bands at 320 k-points) on 16 vCPUs (AMD EPYC), summing to 5.1 min.", "BoltzTraP2, band interpolation and Boltzmann transport (30 atoms, 3 bands, 239 irreducible k-points): 5 s on 4 vCPUs (AMD EPYC).", "Together these used 82 vCPU-minutes."]}}